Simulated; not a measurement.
{"material": "amorphous SiO₂/largely crystalline HfO₂ with an oxide layer of Zr, at 3.6×10¹⁴ cations/cm²", "family": "thinner and thicker dipole layers between amorphous silica and largely crystalline hafnia", "design": {"dopant": "Zr", "codopant": null, "share": 50, "cations": 4}, "added_cations_1e14_per_cm2": {"Zr": 3.63}, "method": "Learned potentials made this structure. NEP89 quenched the two films, and PET-MAD relaxed them, and then, with every mass set to 25 u, melted the middle of the stack at 5000 K, held it at 3200 K for 4.5 ps, cooled it to 1400 K in 9 ps and then to 100 K, and relaxed it. r²SCAN at 500 eV (PAW, Γ point, dipole correction) then relaxed it for up to 12 steps, towards 0.12 eV/Å. Atoms tagged 0 stayed where the potentials put them, and those tagged 2 moved as one body. The undoped stacks' and crystalline oxides' values were calculated beforehand in the DFT code, with the same PAW files. A threshold shift is the vacuum step of a blank, which is the same stack with a layer of HfO₂, less this stack's. The blank's layer has as many cations as this one. What HSE06 adds to the blank is taken from a blank with eight. No cell was tested for whether bonds still join the silica to the hafnia.", "check_against_measurements": "At this dose the method failed its check. With La, Al and Y, mean shifts from the blank were 0.165 V off, where predicting no shift gives 0.166, though the three came out in the measured order. From the stack with no layer, which wasn't the check's zero, they were 0.05 V off. The measured values were interpolated or scaled from other doses, and the other elements and quantities are unchecked at this one. No measured shift was compared for Zr.", "limits": "There is no silicon channel, gate metal or fixed charge, and the layer was put at the interface by hand. The potentials have no explicit long-range electrostatics. PET-MAD's energies favour large dipoles more than r²SCAN's do, so it probably exaggerates differences between layers. The slab's free faces can set its gap. The melt's height is fixed by an assumed volume for each oxide, which the added thickness mostly repeats.", "note": "This is one small glass. Its step scatters from glass to glass by 0.6 to 1.2 V, depending on the layer, so only the mean of many is a prediction. A state's shares are as the DFT code divides it among the atoms, and another division would give other shares.", "zero_of_the_shifts": "The blank only adds HfO₂ to HfO₂, which should shift nothing, yet its vacuum step lies 0.21 ± 0.05 V from that of the stack with no layer, for an unknown cause. So the zero of these shifts is unsure by about that much, and those from the blank were mostly more negative than the measured ones. This layer's mean shift is negative from the blank and positive from the stack with no layer, so the calculation doesn't show which way it moves a threshold.", "threshold_shift_of_all_cells_V": {"mean": -0.005, "standard_error": 0.066, "cells": 126, "mean_from_the_stack_with_no_layer": 0.207}, "r2SCAN": {"vacuum_step_hafnia_less_silica_eV": -1.635, "slab_gap_eV": 4.216, "highest_filled_state_shares": {"O": 0.95, "Si": 0.0, "Hf": 0.04, "Zr": 0.01}, "lowest_empty_state_shares": {"O": 0.41, "Si": 0.0, "Hf": 0.57, "Zr": 0.01}, "threshold_shift_V": -0.183, "largest_force_left_eV_per_angstrom": 0.063, "dopants": {"Zr": {"effective_coordination_number": 5.19, "oxygen_bond_angstrom": 2.071, "share_of_its_oxygens_on_Si": 0.37, "share_of_its_oxygens_on_Hf": 0.79}}, "Si_O_Si_bridges": 43, "oxygens_on_one_Si": 10, "O_O_bonds": 0}, "structure_from_the_learned_potentials": {"cell_angstrom": [10.5, 10.5, 28.0], "elements": "O O O Si O O Si Si O O O O O O Si O O Si Si O O O Si O O Si Si Si Si O O O Si Si O O O O O O O O O Si O Si O O O O O O Si Si Si O Si O Si O Si O O Si O Si Si O O O O O O O Hf Hf O O O Hf O O O Hf O Hf Hf O O O O Hf O Hf O O Hf O Hf O Hf O O Hf O Hf O O O O O O Hf O O O O Hf Hf Hf O O O O O Hf O Hf O O O Hf Hf Hf O O Hf O Hf O O O O O Zr Zr Zr O Zr O O O O O O O", "tags": "010101000100110001111001111100000010100001110011001100111000000011110011212111122111122221111111211112222122122221112211222111121211211221221121111111111111", "positions_angstrom": [[1.491, 1.993, 8.802], [2.436, 4.027, 10.426], [9.067, 2.102, 5.296], [5.825, 9.664, 10.906], [9.126, 8.83, 7.453], [4.632, 0.103, 11.424], [10.117, 4.784, 8.177], [3.852, 3.66, 6.465], [1.049, 8.034, 7.52], [5.218, 8.413, 10.12], [8.272, 7.332, 5.453], [5.706, 0.946, 8.023], [7.002, 10.184, 9.874], [0.288, 10.165, 8.889], [5.2, 6.271, 7.079], [8.322, 10.027, 5.258], [3.523, 3.583, 8.025], [0.836, 0.874, 9.765], [2.486, 7.527, 11.938], [0.471, 4.425, 12.257], [9.238, 9.066, 12.06], [2.605, 4.09, 5.552], [10.39, 8.672, 8.456], [10.095, 1.581, 10.557], [9.142, 6.306, 11.667], [8.637, 2.147, 10.924], [8.089, 10.047, 12.629], [9.726, 4.808, 11.354], [1.323, 4.971, 5.927], [8.034, 4.657, 5.649], [4.728, 7.453, 6.073], [4.507, 6.543, 8.527], [7.152, 0.854, 8.774], [3.943, 8.838, 6.369], [8.077, 7.915, 15.034], [4.949, 4.838, 6.375], [10.066, 4.734, 9.762], [9.481, 3.463, 7.473], [6.614, 1.457, 5.577], [8.233, 0.871, 7.555], [0.058, 4.29, 5.187], [8.128, 1.178, 12.173], [6.677, 9.372, 12.263], [3.97, 7.899, 9.222], [1.112, 4.947, 7.555], [1.286, 8.006, 5.908], [7.596, 2.124, 9.7], [3.835, 1.929, 9.943], [4.82, 10.1, 5.942], [6.773, 6.34, 7.34], [8.609, 3.618, 11.606], [10.02, 7.864, 9.793], [9.26, 3.594, 5.856], [5.319, 1.043, 6.432], [2.773, 2.956, 9.275], [3.015, 6.133, 12.641], [3.355, 1.07, 11.226], [9.29, 6.03, 7.538], [9.034, 8.709, 5.829], [0.013, 8.662, 5.179], [8.076, 6.075, 6.456], [2.578, 8.879, 5.519], [1.52, 6.485, 5.43], [8.101, 0.973, 5.932], [3.025, 8.751, 12.859], [5.289, 3.121, 14.555], [9.914, 7.719, 11.402], [6.789, 3.769, 14.555], [3.565, 8.89, 7.948], [4.25, 2.17, 6.036], [2.942, 2.04, 12.445], [9.672, 2.899, 14.805], [6.928, 5.306, 22.114], [0.318, 1.844, 20.147], [4.216, 5.543, 22.214], [4.289, 9.143, 18.236], [9.727, 3.427, 17.585], [8.019, 9.102, 17.376], [2.213, 7.346, 15.232], [4.332, 1.64, 22.254], [8.24, 0.191, 22.256], [1.963, 0.293, 10.792], [7.738, 3.743, 19.092], [9.572, 8.794, 18.628], [7.328, 1.605, 16.271], [6.997, 7.233, 21.428], [1.434, 3.499, 20.645], [5.294, 7.256, 22.647], [0.013, 3.423, 22.233], [10.482, 7.059, 18.944], [5.058, 7.262, 18.095], [5.403, 0.589, 15.921], [3.038, 5.498, 16.781], [1.504, 6.996, 17.288], [8.226, 1.13, 19.744], [5.492, 9.145, 16.325], [9.59, 9.013, 22.049], [2.495, 6.665, 19.126], [4.083, 5.483, 18.514], [7.812, 6.236, 17.473], [8.417, 2.038, 17.937], [8.056, 7.991, 22.821], [8.343, 6.116, 20.283], [9.206, 5.042, 21.808], [5.723, 1.889, 20.821], [7.936, 2.179, 14.363], [2.746, 2.049, 21.172], [4.926, 5.33, 20.399], [1.757, 2.291, 16.692], [2.362, 4.955, 21.651], [3.01, 10.432, 22.413], [8.515, 8.946, 20.339], [6.418, 3.811, 20.666], [0.721, 10.101, 15.09], [3.397, 9.354, 20.075], [2.556, 3.869, 18.958], [10.289, 6.702, 22.294], [4.205, 8.87, 21.883], [3.493, 5.801, 14.792], [9.175, 9.38, 15.698], [4.663, 3.59, 22.728], [5.524, 10.45, 22.374], [8.051, 3.23, 21.712], [1.874, 4.396, 14.541], [9.707, 0.632, 17.081], [9.175, 5.291, 18.453], [5.051, 0.628, 17.96], [9.417, 1.735, 21.591], [4.293, 4.086, 13.739], [0.238, 0.285, 22.201], [5.087, 3.688, 18.567], [6.66, 7.411, 16.339], [6.86, 0.05, 20.748], [0.589, 3.729, 15.909], [2.578, 0.91, 18.708], [2.909, 7.283, 22.109], [1.719, 0.153, 20.68], [5.284, 6.401, 15.303], [1.325, 6.76, 20.902], [5.83, 8.704, 20.48], [3.471, 0.277, 15.502], [0.033, 4.945, 20.2], [0.867, 8.729, 21.017], [0.556, 10.029, 18.972], [1.248, 0.326, 17.196], [3.624, 2.442, 17.897], [2.409, 4.006, 12.444], [2.81, 7.643, 10.331], [2.463, 9.278, 14.703], [4.642, 2.703, 16.024], [8.253, 10.489, 14.195], [0.869, 7.588, 12.059], [0.216, 5.526, 16.838], [5.763, 1.582, 14.082], [2.582, 8.978, 17.237], [0.043, 8.401, 16.812]]}, "structure_after_r2SCAN": {"cell_angstrom": [10.5, 10.5, 28.0], "elements": "O O O Si O O Si Si O O O O O O Si O O Si Si O O O Si O O Si Si Si Si O O O Si Si O O O O O O O O O Si O Si O O O O O O Si Si Si O Si O Si O Si O O Si O Si Si O O O O O O O Hf Hf O O O Hf O O O Hf O Hf Hf O O O O Hf O Hf O O Hf O Hf O Hf O O Hf O Hf O O O O O O Hf O O O O Hf Hf Hf O O O O O Hf O Hf O O O Hf Hf Hf O O Hf O Hf O O O O O Zr Zr Zr O Zr O O O O O O O", "tags": "010101000100110001111001111100000010100001110011001100111000000011110011212111122111122221111111211112222122122221112211222111121211211221221121111111111111", "positions_angstrom": [[1.491, 1.993, 8.802], [2.431, 4.012, 10.392], [9.067, 2.102, 5.296], [5.846, 9.634, 10.884], [9.126, 8.83, 7.453], [4.691, 0.111, 11.411], [10.117, 4.784, 8.177], [3.852, 3.66, 6.465], [1.049, 8.034, 7.52], [5.181, 8.403, 10.124], [8.272, 7.332, 5.453], [5.706, 0.946, 8.023], [7.012, 10.151, 9.842], [0.272, 10.168, 8.874], [5.2, 6.271, 7.079], [8.322, 10.027, 5.258], [3.523, 3.583, 8.025], [0.86, 0.852, 9.75], [2.53, 7.41, 11.87], [0.507, 4.39, 12.247], [9.298, 9.0, 12.042], [2.605, 4.09, 5.552], [10.39, 8.672, 8.456], [10.134, 1.553, 10.558], [9.167, 6.257, 11.663], [8.674, 2.098, 10.92], [8.127, 9.955, 12.595], [9.75, 4.759, 11.359], [1.323, 4.971, 5.927], [8.034, 4.657, 5.649], [4.728, 7.453, 6.073], [4.507, 6.543, 8.527], [7.152, 0.854, 8.774], [3.943, 8.838, 6.369], [8.284, 7.738, 14.848], [4.949, 4.838, 6.375], [10.056, 4.695, 9.76], [9.481, 3.463, 7.473], [6.614, 1.457, 5.577], [8.233, 0.871, 7.555], [0.058, 4.29, 5.187], [8.184, 1.082, 12.14], [6.713, 9.29, 12.22], [3.952, 7.887, 9.206], [1.112, 4.947, 7.555], [1.286, 8.006, 5.908], [7.608, 2.104, 9.717], [3.847, 1.909, 9.915], [4.82, 10.1, 5.942], [6.773, 6.34, 7.34], [8.653, 3.55, 11.636], [10.063, 7.834, 9.785], [9.26, 3.594, 5.856], [5.319, 1.043, 6.432], [2.777, 2.939, 9.261], [3.098, 6.018, 12.536], [3.384, 1.025, 11.185], [9.29, 6.03, 7.538], [9.034, 8.709, 5.829], [0.013, 8.662, 5.179], [8.076, 6.075, 6.456], [2.578, 8.879, 5.519], [1.52, 6.485, 5.43], [8.101, 0.973, 5.932], [3.161, 8.628, 12.731], [5.422, 2.967, 14.424], [9.965, 7.649, 11.389], [6.915, 3.637, 14.464], [3.565, 8.89, 7.948], [4.25, 2.17, 6.036], [2.943, 1.956, 12.416], [9.859, 2.711, 14.666], [7.144, 5.052, 21.962], [0.52, 1.6, 19.988], [4.432, 5.289, 22.061], [4.502, 8.927, 18.073], [9.943, 3.199, 17.457], [8.213, 8.884, 17.201], [2.386, 7.164, 15.099], [4.548, 1.387, 22.101], [8.456, -0.062, 22.103], [2.007, 0.238, 10.731], [7.944, 3.51, 18.941], [9.766, 8.551, 18.462], [7.495, 1.478, 16.164], [7.213, 6.98, 21.275], [1.65, 3.245, 20.492], [5.51, 7.002, 22.494], [0.23, 3.17, 22.081], [10.695, 6.832, 18.8], [5.288, 7.051, 17.938], [5.609, 0.406, 15.775], [3.267, 5.317, 16.636], [1.702, 6.777, 17.142], [8.429, 0.879, 19.591], [5.71, 8.964, 16.176], [9.806, 8.76, 21.896], [2.714, 6.441, 18.977], [4.309, 5.273, 18.362], [8.059, 6.046, 17.31], [8.627, 1.816, 17.8], [8.272, 7.738, 22.668], [8.559, 5.862, 20.13], [9.422, 4.789, 21.655], [5.939, 1.636, 20.668], [8.085, 2.08, 14.256], [2.962, 1.796, 21.019], [5.142, 5.076, 20.246], [1.94, 2.064, 16.551], [2.578, 4.702, 21.498], [3.227, 10.178, 22.26], [8.731, 8.693, 20.186], [6.634, 3.558, 20.513], [0.896, 9.912, 14.953], [3.616, 9.126, 19.919], [2.759, 3.653, 18.805], [10.505, 6.449, 22.141], [4.421, 8.616, 21.731], [3.696, 5.654, 14.666], [9.382, 9.19, 15.539], [4.879, 3.337, 22.576], [5.74, 10.197, 22.221], [8.267, 2.976, 21.56], [2.03, 4.264, 14.46], [9.895, 0.401, 16.95], [9.391, 5.063, 18.307], [5.229, 0.425, 17.805], [9.633, 1.481, 21.438], [4.437, 3.945, 13.604], [0.454, 0.032, 22.048], [5.284, 3.47, 18.392], [6.893, 7.23, 16.181], [7.076, -0.204, 20.595], [0.771, 3.504, 15.791], [2.759, 0.689, 18.576], [3.125, 7.03, 21.957], [1.935, -0.1, 20.528], [5.482, 6.282, 15.134], [1.542, 6.507, 20.749], [6.047, 8.451, 20.328], [3.668, 0.09, 15.381], [0.248, 4.697, 20.045], [1.084, 8.476, 20.864], [0.748, 9.78, 18.83], [1.444, 0.108, 17.081], [3.81, 2.224, 17.75], [2.444, 3.922, 12.398], [2.771, 7.563, 10.261], [2.642, 9.104, 14.594], [4.785, 2.522, 15.88], [8.301, 10.365, 14.164], [0.917, 7.507, 12.061], [0.432, 5.299, 16.718], [5.908, 1.442, 13.942], [2.792, 8.77, 17.084], [0.239, 8.184, 16.658]]}, "run_times": ["melt and quench of 2 cells with the learned potential PET-MAD, 64 runs (156 atoms): 1,876 to 5,556 s each on 4 vCPUs (AMD EPYC, Intel Xeon).", "r²SCAN relaxation, 128 runs (156 atoms): 100 to 693 s each on 16 vCPUs (AMD EPYC, Intel Xeon).", "HSE06 single point, 4 runs (156 atoms): 367 to 879 s each on 16 vCPUs (AMD EPYC, Intel Xeon)."]}